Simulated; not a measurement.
{"formula": "Hg4TeSeS2", "space_group": "I-42m", "property": "core-level shift in X-ray photoemission", "of": {"line": "Se 3d", "reference": "2H-NbSe₂, in space group 194"}, "method": {"name": "r²SCAN without spin–orbit coupling, with a core electron taken out of one atom in a supercell of 64 atoms, and the valence electrons relaxed (ΔSCF). Our own script subtracts the reference crystal's result", "program": "VASP 6.6.1", "known_error": "In our tests on 43 lines of metals it missed the measured shifts by 0.3 eV on average, and Pd's and Pt's in intermetallics were about 0.6 too high."}, "notes": ["A positive shift is a higher binding energy than the reference's. The initial-state part is from the level's depth in the ground state, and the screening part is positive where the hole is screened less well than in the reference. Satellites, vibrations and surfaces are left out.", "The level's depth is from the crystal's own cell, and the screening part from two runs of the supercell with the same settings, with the hole and without. There the hole's atom is a species of its own, and the others may have softer PAW files.", "The reference was calculated at its measured structure."], "caution": "Some of these results are doubtful; see the notes after them.", "values": {"binding_energy_from_the_fermi_level_eV": 53.34, "binding_energy_shift_eV": 0.24, "initial_state_part_eV": 0.25, "screening_part_eV": -0.01, "counted_from": "the Fermi level", "reference_counted_from": "the Fermi level"}, "structure": {"cell": {"a": 6.117, "c": 12.222}, "sites": [["Hg", "8i", 0.2406, 0.2406, 0.3649], ["Te", "2a", 0, 0, 0], ["Se", "2b", 0, 0, 0.5], ["S", "4d", 0, 0.5, 0.25]], "relaxed_in": "r²SCAN+rVV10", "starting_structure": "a calculated one from the Alexandria database"}, "ground_state": {"method": "r²SCAN+rVV10", "program": "our DFT code", "energy_above_hull_meV_per_atom": 45, "magnetic_order": "none"}, "notes_on_the_results": {"notes": ["The crystal has too few states at the Fermi level to take the hole's electron, so the supercell is left charged, with no correction for that. The energies may be too low by 0.1 to 0.3 eV.", "The remaining notes are on the crystal's structure and ground state.", "The ground state's bands, in r²SCAN+rVV10, touch or overlap only slightly, and that functional can close a real gap."]}, "run_times": {"this_property": ["VASP, r²SCAN ground state with its core levels, 2 runs: 56 s (6 atoms, 784 k-points) and 1.8 min (8 atoms, 392 k-points) on 16 vCPUs (AMD EPYC).", "VASP, r²SCAN ΔSCF core-level binding energy from a ground state and a core-hole run, 3 runs: from 9.8 min to 12 min (both of those: 64 atoms, 16 k-points) on 16 vCPUs, summing to 33 min.", "Together these used 9.5 vCPU-hours.", "Its runs, timed or not, include those on its reference."]}}